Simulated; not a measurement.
{"formula": "Ta2Nb5Au", "space_group": "I4/mmm", "property": "orbital make-up of the electronic states", "method": {"name": "r²SCAN, with Löwdin's projections of the states", "program": "our DFT code", "known_error": "In our tests on 61 crystals, our DFT code and VASP agreed within 0.05 eV on a centre and 1 point on a share nine times in ten, but another choice of orbitals often changes a share by 10 to 60% of itself, and typically moves a centre by 0.1 eV, or by 0.3 for an early metal's d and 0.7 for a metal's p."}, "notes": ["Our DFT code projects the states on free atoms' orbitals, made orthogonal by Löwdin's method, and our own script averages over energy, so counts and shares are approximate.", "A shell's centre is the mean energy of the middle 80% of its filled states, over all its element's atoms, and its marks are the means around their 10% and 90% points. Its count includes its share of the bonds, so a formally empty shell has one too.", "Energies are from the Fermi level, and states are counted down to −12 eV, or −17 for Ta 5d and Nb 4d. A shell may have gaps between its marks, so its centre is a mean and needn't be a level. Weight in a distant band can pull a mark far out, and the centre too.", "Densities of states are of both spins, and are converged to about 5%, except beside narrow peaks and in dips. Those at the Fermi level are averaged over about 0.1 eV, so beside a steep edge they take in its tail.", "The rest of the states lies in shells that aren't named, such as most elements' outer s, or in no orbital, as between the atoms. Most metals' empty p shells aren't projected on, so their neighbours' counts and shares take in part of that weight.", "These states are calculated without spin–orbit coupling, which would split Au 5d and Ta 5d."], "values": {"filled_shells": {"Ta 5d": {"electrons_per_atom": 4.0, "centre_eV": -1.69, "lower_mark_eV": -3.6, "upper_mark_eV": -0.4}, "Nb 4d": {"electrons_per_atom": 4.3, "centre_eV": -1.79, "lower_mark_eV": -4.2, "upper_mark_eV": -0.4}, "Au 5d": {"electrons_per_atom": 9.4, "centre_eV": -5.71, "lower_mark_eV": -6.0, "upper_mark_eV": -4.1}}, "states_at_the_fermi_level_per_eV_per_atom": 0.82, "mean_states_per_eV_per_atom_in_ranges_from_the_fermi_level": {"−1.5 to 0 eV": 1.24, "−0.3 to 0 eV": 0.96, "0 to 0.3 eV": 0.7, "0 to 1.5 eV": 0.69}, "shares_at_the_fermi_level_percent": {"Nb 4d": 60, "Ta 5d": 22, "Au 5d": 3, "the rest": 15}, "states_at_the_fermi_level_per_eV_per_atom_of_its_element": {"Ta 5d": 0.72, "Nb 4d": 0.78, "Au 5d": 0.18}}, "structure": {"cell": {"a": 6.581, "c": 6.561}, "sites": [["Ta", "4c", 0, 0.5, 0], ["Nb", "2a", 0, 0, 0], ["Nb", "8f", 0.25, 0.25, 0.25], ["Au", "2b", 0, 0, 0.5]], "relaxed_in": "r²SCAN", "starting_structure": "a calculated one from the Alexandria database"}, "ground_state": {"method": "r²SCAN", "program": "our DFT code", "energy_above_hull_meV_per_atom": 48, "magnetic_order": "none"}, "notes_on_the_results": {"notes": ["Within 1.5 eV of the Fermi level the density of states, per eV and atom and averaged over about 0.1 eV, is highest (1.85) at −0.55 eV. It stays above half of that from −1.08 to −0.08 eV. Within 1.5 eV of the Fermi level it is lowest (0.25) at +1.00 eV."]}, "run_times": {"this_property": ["Our DFT code, r²SCAN single point with density of states (8 atoms, 8×8×8 k-mesh, 14×14×14 k-mesh for the density of states): 17 s on 16 vCPUs (AMD EPYC)."]}}